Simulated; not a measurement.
{"compound": "Cu3(C4H2F3N2)3", "formula": "C12H6Cu3F9N6", "g_per_mol": 595.8, "ligands_with_charges_guessed_from_their_bond_lengths": {"C4H2F3N2": "FC(F)(F)c1cc[n-]n1, bound by 2 N to 2 metal atoms"}, "crystal": "The start is a measured structure (at 100 K, H. V. Rasika Dias et al., 2005, doi:10.1021/ja0427146; COD 4111691). As it's used here, it's in P2_1/c and is made of molecules, with 8 C12H6Cu3F9N6 in a primitive cell.", "method": "Plane-wave PAW DFT in VASP 6.6.1, at 520 eV, without spin–orbit coupling. rev-vdW-DF2 relaxed the crystal, with its cell and in its starting symmetry unless a mode at Γ proved clearly unstable, and the free molecule. r²SCAN-D4, r²SCAN+rVV10 and, in all but the dearest crystals, PBE0-D4 are single points on those structures. The compound is taken to stay this crystal and to evaporate whole: melting, other crystal forms, the loss of a ligand and decomposition weren't calculated, so a value doesn't show that it can be sublimed. Each molecule is in a cube that keeps it over 9 Å from its images, with a dipole correction. The crystal's k-mesh is 2×1×1 for its energies, in a primitive cell of 13.1×15.0×17.9 Å, and repeats over at least 10.5 Å for its relaxation. PBE0's exact exchange is cut off at 7 Å in both phases. No other size of molecule was tried in the vapour. Its vibrations weren't calculated, so it has no vapour pressure, and the crystal's stability is untested.", "known_errors": ["In a check against measurements, rev-vdW-DF2 met our marks for enthalpies and temperatures, but missed our mark for changes between like compounds. They're mostly halides, carbonyls, cyclopentadienyls and β-diketonates, with no amide or alkoxide. Some vibrations, single points and gases' shapes were redone after its first scores.", "On 69 measured crystals the enthalpy's mean error was 13% in rev-vdW-DF2, 13% in r²SCAN-D4, 19% in r²SCAN+rVV10 and 11% in PBE0-D4, with biases of +8%, +3%, +17% and +3%. Part of that is the measurements', as two of one compound differ by 13% on average, in the 39 that have several. In rev-vdW-DF2 the change between 92 like pairs was off by 14 kJ/mol (81% of its mean size), with the right sign in 40 of the 53 changes of 10 kJ/mol or more.", "On 29, the kelvins at which a measured pressure is reached were off by 8%, 12%, 8% and 12%, in that order of methods, and the pressures by a mean 1.0, 1.6, 1.0 and 1.7 powers of ten. For the 16 metal-organics, hypothetical packings included, log10 of the calculated pressure over the measured one averaged +1.2, +1.9, +0.1 and +2.4, and 9 M(acac)3's entropies of sublimation were 12 to 20% too high, which r²SCAN+rVV10's high enthalpies offset.", "Hypothetical packings were off by 24% in 25 enthalpies and 15% in 6 temperatures, in rev-vdW-DF2. The worst temperature, ZrBr4's, was off by -44%.", "A second DFT program, our DFT code, repeated 44 early crystals' static energies on the same structures. It differed by a mean 1.5% in r²SCAN+rVV10, but was always lower in rev-vdW-DF2: by 4 to 7% for compounds with carbon, and by up to 18% for halides.", "In small crystals, 680 eV (six tested) or finer grids (five) moved the static energies by 0.6% at most. Another 3 Å on the least vacuum and the mesh's least repeat (eleven) moved them by up to 0.3%, or 2% in SbI3. A larger cell for the vibrations moved six crystals' entropies by up to 1.6%, and their lowest optical modes by up to 7%, but in 39 whose first cell had forces of over 0.04 eV/Å it moved the entropy by up to 6%, and in 17 of those a low mode by 10 to 58%. ", "For a random 30 early molecules of over 35 atoms, a longer search of the gas's shapes, from another seed, gained at most 0.6 kJ/mol (0.3% of the static energy). "], "spin": {"net_unpaired_electrons": "0", "about": "No other spin of the crystal's own molecule was calculated. The monomer's spin was chosen separately."}, "sublimation": [{"change": "Cu3(C4H2F3N2)3, crystal → Cu3(C4H2F3N2)3, gas", "static_energy_kJ_per_mol": {"rev-vdW-DF2": 157.8, "r²SCAN-D4": 177.9, "r²SCAN+rVV10": 198.3, "PBE0-D4": 163.7, "range": "40.5 kJ/mol, 23% of their mean size"}, "enthalpy_at_298_K_kJ_per_mol_guessed_as_2RT_less": {"rev-vdW-DF2": 152.9, "r²SCAN-D4": 173.0, "r²SCAN+rVV10": 193.4, "PBE0-D4": 158.8, "range": "40.5 kJ/mol, 24% of their mean size"}}, {"change": "1/3 Cu3(C4H2F3N2)3, crystal → CuC4F3H2N2 (the monomer), gas", "static_energy_kJ_per_mol": {"rev-vdW-DF2": 316.0, "r²SCAN-D4": 342.4, "r²SCAN+rVV10": 351.7, "PBE0-D4": 316.7, "range": "35.7 kJ/mol, 11% of their mean size"}, "enthalpy_at_298_K_kJ_per_mol_guessed_as_2RT_less": {"rev-vdW-DF2": 311.1, "r²SCAN-D4": 337.4, "r²SCAN+rVV10": 346.8, "PBE0-D4": 311.8, "range": "35.7 kJ/mol, 11% of their mean size"}}], "parts_of_the_first_static_energy_kJ_per_mol": {"parting_the_rigid_molecules_in_rev-vdW-DF2": 164.2, "their_relaxing_in_the_gas_in_rev-vdW-DF2": -6.4, "the_D4_term_of_r²SCAN-D4": 94.8, "the_D4_term_of_PBE0-D4": 172.6}, "in_rev-vdW-DF2": {"mean_bonds_Å": {"measured": {"Cu–N": 1.866}, "relaxed_crystal": {"Cu–N": 1.852}, "gas": {"Cu–N": 1.844}}, "crystal": {"density_g_per_cm3": 2.31, "short_contacts_between_molecules_Å": {"C···H": 2.62, "F···H": 2.38, "N···C": 3.16, "Cu···Cu": 2.97}, "space_group": "P2_1/c", "hall_symbol": "-P 2ybc", "cell_Å_and_degrees": [14.966, 17.86, 13.06, 90.0, 100.994, 90.0], "fractional_sites": "Cu 0.9539 0.4206 0.9652; Cu 0.8130 0.5560 0.9376; Cu 0.8876 0.4886 0.1643; Cu 0.6287 0.4887 0.9137; Cu 0.6938 0.4049 0.1296; Cu 0.5812 0.5582 0.1263; F 0.6499 0.5388 0.6667; F 0.7345 0.6313 0.7417; F 0.7415 0.5980 0.5809; F 0.0076 0.3151 0.4312; F 0.0036 0.4376 0.4115; F 0.8796 0.3722 0.3614; F 0.8097 0.5476 0.3693; F 0.9256 0.6216 0.3657; F 0.7963 0.6693 0.3911; F 0.8758 0.2110 0.0581; F 0.8176 0.2785 0.1707; F 0.7372 0.1894 0.0816; F 0.5771 0.7784 0.0964; F 0.4838 0.6981 0.1472; F 0.4324 0.7807 0.0248; F 0.5982 0.6465 0.3660; F 0.5348 0.5791 0.4740; F 0.4654 0.5938 0.3110; N 0.9023 0.4523 0.8324; N 0.9922 0.3770 0.0945; N 0.7944 0.6078 0.0545; N 0.8403 0.5090 0.8203; N 0.9608 0.4040 0.1788; N 0.8247 0.5785 0.1518; N 0.6906 0.3983 0.9154; N 0.5689 0.5799 0.9114; N 0.6609 0.4398 0.2500; N 0.7188 0.3630 0.0088; N 0.5543 0.6113 0.0023; N 0.6145 0.5056 0.2500; C 0.8491 0.4646 0.6605; C 0.0498 0.3038 0.2306; C 0.7576 0.6894 0.1704; C 0.9078 0.4249 0.7372; C 0.0458 0.3169 0.1246; C 0.7542 0.6745 0.0649; C 0.8085 0.5169 0.7166; C 0.9956 0.3600 0.2610; C 0.8026 0.6277 0.2218; C 0.7351 0.5711 0.6765; C 0.9723 0.3716 0.3655; C 0.8325 0.6161 0.3360; C 0.7657 0.2948 0.8837; C 0.5097 0.6942 0.8719; C 0.6297 0.4540 0.4102; C 0.7184 0.3578 0.8398; C 0.5422 0.6292 0.8327; C 0.6700 0.4083 0.3455; C 0.7640 0.3003 0.9900; C 0.5190 0.6805 0.9787; C 0.5958 0.5143 0.3468; C 0.7985 0.2457 0.0740; C 0.5028 0.7335 0.0609; C 0.5492 0.5825 0.3746; H 0.8386 0.4577 0.5765; H 0.0868 0.2604 0.2792; H 0.7310 0.7377 0.2049; H 0.9536 0.3790 0.7293; H 0.0768 0.2862 0.0686; H 0.7245 0.7072 0.9966; H 0.7981 0.2519 0.8446; H 0.4835 0.7442 0.8294; H 0.6251 0.4450 0.4912; H 0.7036 0.3763 0.7591; H 0.5471 0.6149 0.7530; H 0.7042 0.3548 0.3620"}, "gas": {"Cu3(C4H2F3N2)3": {"search": "The learned potential OrbMol-v2 relaxed 16 shaken starts, with any groups turned, and no other isomer tried. DFT relaxed the shape that it has in the crystal's start, and the potential's lowest. They ended within 0.3 kJ/mol.", "ligand_atoms_at_bonding_distance": "Cu has 2 N (×3)", "dipole_D": 5.16, "structure_Å": "Cu -0.954 1.524 -1.674; Cu -1.351 -1.353 -0.383; Cu 1.050 0.504 0.623; F -3.067 -3.667 -2.191; F -4.263 -2.829 -0.559; F -5.153 -3.072 -2.560; F 3.999 4.127 1.207; F 2.845 2.578 2.267; F 4.208 2.010 0.646; F 3.549 -0.733 2.196; F 2.241 -0.213 3.875; F 3.241 -2.171 3.837; N -2.344 0.462 -2.257; N 0.435 2.602 -1.124; N -0.219 -1.959 0.937; N -2.506 -0.775 -1.698; N 1.290 2.165 -0.149; N 0.800 -1.162 1.379; C -4.125 -0.488 -3.239; C 1.957 4.219 -0.796; C 0.872 -3.098 2.532; C -3.312 0.642 -3.184; C 0.829 3.834 -1.518; C -0.184 -3.123 1.623; C -3.580 -1.349 -2.287; C 2.207 3.140 0.051; C 1.460 -1.848 2.341; C -4.016 -2.718 -1.904; C 3.307 2.965 1.038; C 2.617 -1.245 3.056; H -4.987 -0.666 -3.872; H 2.518 5.143 -0.868; H 1.177 -3.868 3.230; H -3.366 1.566 -3.751; H 0.281 4.366 -2.289; H -0.914 -3.901 1.421"}, "CuC4F3H2N2 (the monomer)": {"search": "The learned potential OrbMol-v2 relaxed 16 shaken starts, with its groups turned and its ligands swung about the metal. DFT relaxed the shape that it has in the crystal's start, and the potential's lowest. They ended within 0.3 kJ/mol. The potential then pulled loose donor atoms onto the metal, and searched again if that helped. DFT relaxed the result, which gained under 0.3 kJ/mol, if anything.", "net_unpaired_electrons": 0, "ligand_atoms_at_bonding_distance": "Cu has 1 N", "dipole_D": 7.56, "structure_Å": "Cu 0.940 2.138 1.628; F 0.030 -1.166 -2.741; F 0.720 -2.608 -1.245; F -1.416 -2.500 -1.758; N 0.443 0.103 -0.105; N -0.095 0.861 0.874; C -1.715 -0.534 0.277; C -1.389 0.507 1.131; C -0.538 -0.741 -0.466; C -0.297 -1.741 -1.542; H -2.658 -1.065 0.200; H -1.976 1.015 1.891"}}}, "run_times": ["r²SCAN single point on a molecule, to choose its spin, in VASP, 3 runs (12 to 36 atoms): 45 to 138 s each on 16 vCPUs (AMD EPYC).", "rev-vdW-DF2 relaxation of a crystal and its cell in VASP (288 atoms): 10,124 s on 32 vCPUs (Intel Xeon).", "single points on a crystal, up to r²SCAN+rVV10, in VASP (288 atoms): 3,023 s on 32 vCPUs (Intel Xeon).", "single points on a crystal, up to PBE0, in VASP (288 atoms): 38,007 s on 32 vCPUs (AMD EPYC).", "rev-vdW-DF2 single point on a molecule in its crystal's shape, in VASP, 2 runs (36 atoms): 229 to 354 s each on 16 vCPUs (Intel Xeon).", "a search of a molecule's shapes, with the learned potential OrbMol-v2, 3 runs (12 to 36 atoms): 22 to 46 s each on 8 vCPUs (AMD EPYC, Intel Xeon).", "rev-vdW-DF2 relaxation of a molecule in VASP, 5 runs (12 to 36 atoms): 350 to 4,078 s each on 16 vCPUs (AMD EPYC).", "single points on a molecule, up to r²SCAN+rVV10, in VASP, 2 runs (12 to 36 atoms): 227 to 880 s each on 16 vCPUs (AMD EPYC).", "single points on a molecule, up to PBE0, in VASP, 2 runs (12 to 36 atoms): 81 to 563 s each on 16 vCPUs (Intel Xeon)."]}